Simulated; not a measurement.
{"material": "amorphous Si₇₇Sr₂₃ oxide", "nominal_atomic_percent": {"O": 63.9, "Si": 27.8, "Sr": 8.3}, "how_its_cells_were_made": "The learned potential PET-MAD-S 1.6 cooled 6 melts of about 101 atoms (starting temperature 4100 to 4500 K) at 90 to 98 K/ps, with its pressure corrected to DFT's, to 45% of their starting temperature, and then to 300 K in a few ps. VASP, in r²SCAN+rVV10 without spin, then relaxed each glass's atoms and volume at 0 K. Springs kept the hot anions from pairing. So fast a quench leaves more disorder than a real glass has, and the composition may really crystallise or unmix.", "cell": "Number 1 of 6. One cell's values scatter about the glass's.", "atoms_in_the_cell": {"O": 64, "Si": 28, "Sr": 8}, "structure": {"method": "A learned potential's quench, last relaxed in r²SCAN+rVV10 by our DFT code.", "cubic_cell_side_angstrom": 11.337, "positions_angstrom": {"O": [[4.28, 4.53, 2.95], [7.77, 1.33, 8.07], [2.45, 10.8, 6.17], [7.88, 4.74, 6.4], [6.0, 8.34, 4.67], [8.08, 8.09, 6.27], [5.24, 4.21, 0.49], [8.67, 5.95, 9.37], [5.11, 5.75, 9.62], [7.59, 3.92, 3.81], [5.45, 2.4, 5.8], [8.61, 2.12, 2.22], [8.68, 10.51, 7.14], [3.02, 4.99, 8.41], [8.38, 10.81, 2.03], [10.72, 0.57, 1.39], [8.93, 0.96, 11.2], [0.99, 0.31, 10.71], [7.69, 8.44, 1.35], [2.71, 2.04, 5.27], [6.77, 6.26, 0.31], [3.86, 6.84, 4.21], [11.13, 2.39, 11.01], [3.07, 4.63, 5.35], [1.43, 5.87, 1.89], [7.48, 1.34, 4.43], [6.39, 10.36, 8.55], [8.5, 8.9, 3.82], [3.35, 1.28, 10.89], [0.41, 0.88, 5.19], [11.22, 5.58, 4.08], [9.3, 3.34, 8.89], [1.57, 3.62, 3.45], [11.03, 3.9, 1.89], [10.32, 7.55, 10.76], [3.91, 9.33, 3.48], [0.63, 3.44, 5.91], [10.28, 10.18, 10.79], [0.57, 4.83, 10.94], [2.41, 0.15, 3.57], [9.29, 4.33, 11.31], [3.53, 7.71, 8.75], [10.99, 6.29, 8.36], [10.21, 8.85, 1.75], [10.27, 0.79, 9.15], [10.64, 8.83, 6.53], [3.93, 11.03, 1.54], [5.98, 0.71, 0.1], [5.04, 0.36, 3.97], [10.12, 1.92, 6.95], [1.12, 8.79, 0.39], [9.14, 8.35, 8.63], [9.84, 2.61, 4.45], [5.6, 8.64, 11.18], [7.81, 6.42, 4.32], [5.63, 5.18, 5.15], [6.27, 11.26, 6.2], [2.8, 10.64, 9.14], [2.82, 6.27, 10.84], [5.4, 7.46, 2.22], [2.7, 3.95, 0.82], [7.0, 4.12, 9.96], [4.28, 2.16, 1.76], [1.84, 1.73, 8.61]], "Si": [[7.57, 7.97, 4.74], [6.02, 5.14, 10.79], [8.59, 4.43, 9.86], [10.91, 8.87, 0.24], [2.03, 3.46, 5.0], [2.04, 0.56, 5.13], [6.32, 7.72, 0.89], [4.15, 3.75, 1.54], [10.77, 3.81, 0.3], [9.91, 7.03, 9.28], [4.8, 8.0, 3.61], [9.31, 1.8, 8.34], [9.11, 0.81, 1.46], [3.9, 10.91, 3.17], [2.28, 0.71, 9.75], [10.87, 2.2, 5.58], [0.57, 4.87, 2.89], [7.24, 11.2, 7.51], [9.18, 8.97, 7.12], [10.64, 0.57, 10.85], [1.89, 5.34, 0.43], [4.56, 0.96, 0.63], [7.27, 5.01, 4.97], [6.0, 1.11, 5.09], [8.76, 9.24, 2.26], [4.21, 5.27, 4.38], [3.54, 6.22, 9.28], [8.35, 2.51, 3.76]], "Sr": [[0.54, 10.62, 7.74], [3.22, 9.0, 10.94], [4.28, 9.68, 7.49], [10.21, 6.27, 6.03], [1.51, 1.58, 1.56], [7.42, 10.31, 10.68], [5.57, 3.97, 7.51], [0.91, 3.93, 8.56]]}}, "density": {"method": "The volume that VASP's r²SCAN+rVV10 gave after the learned potential's quench.", "known_error": "It was 4% from the measured density (root mean square) in 45 oxide glasses and dense films.", "g_per_cm3": 2.86}, "thermal_conductivity": {"method": "Calculated by the harmonic theory of Allen and Feldman, in r²SCAN+rVV10 without spin, by our plane-wave PAW DFT code. That relaxed the cell's atoms again at its volume, to 0.003 eV/Å, and found its force constants by perturbation theory, at 500 eV and Γ. They were interpolated to 4×4×4 wavevectors, with the long-ranged forces of the Born charges. A mode's diffusivity sums its couplings to the others by the heat flux, and we gave that sum's delta function a Gaussian's standard deviation of 1.4 meV, which is four spacings of the lower half of the modes. The modes have Bose–Einstein statistics, and the structure is frozen at every temperature. Anharmonicity, the long free paths of sound waves, any electrons' heat and a film's interfaces are left out.", "known_error": "It usually reads low, and it failed its check on films. For about 55 bulk oxide glasses at room temperature, it gave a median 0.8 of the measured value, and 0.65 to 1.1 for eight in ten. About a quarter of those were measured as diffusivities, which we multiplied by our own heat capacities. For 19 oxide and nitride films the median was 0.8 too, but that range was 0.5 to 1.6, and it predicted the changes between one laboratory's films no better than assuming none. In–Zn and In–Ga–Zn oxides read 0.45 to 0.75, and no oxide of Hf or Zr could be checked. Other temperatures are nearly unchecked, and the cold values can be much lower still, as Si₃N₄'s was at 100 K.", "at_300_k_w_per_m_k": 0.741, "along_x_y_and_z_at_300_k_w_per_m_k": [0.751, 0.785, 0.686], "by_temperature_w_per_m_k": {"100 K": 0.391, "150 K": 0.526, "200 K": 0.621, "250 K": 0.689, "300 K": 0.741, "400 K": 0.811, "500 K": 0.856, "600 K": 0.885}}, "dielectric_response": {"method": "Perturbation theory in r²SCAN+rVV10 by our DFT code, on a shifted 2×2×2 mesh, with the ions' part from the harmonic modes at Γ. One soft mode can dominate that part in a cell.", "known_error": "These weren't themselves checked against measurements. In 356 oxide cells both constants were a median 2% above those of a method in VASP, whose static constant erred by about 25% against measured oxides. That one was 1.6 to 1.8 times too high for five of nine films with much La or Zr, and only 0.4 to 0.6 of the four highest measured constants, those of Nb₂O₅, SrTa₂O₆, LaLuO₃ and a bismuth borate.", "electronic_dielectric_constant": 2.4, "static_dielectric_constant": 6.64, "mean_born_charges_e": {"O": -1.69, "Si": 3.16, "Sr": 2.42}}, "run_times": ["r²SCAN+rVV10 relaxation, perturbation theory with a field and Allen–Feldman sums in our DFT code (100 atoms): 446 s on 16 vCPUs (AMD EPYC)."]}